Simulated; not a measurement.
{"title": "Further dissociation, on bare TiN(100): first SiH₃(NiPr₂) dissociates at its bond to NiPr₂; and in this step the fragment gives H to the face", "sort": "further dissociation", "process": "Steps of this sort occur in chemical vapour and atomic layer deposition. These molecules and this surface are one of many combinations that were calculated for comparison, and need not be a working process.", "equation": "SiH₃* → SiH₂* + H*", "notation": "A star marks what is bound to the surface. NiPr₂ is diisopropylamido.", "surface": "bare TiN(100), carrying the product of SiH₃(NiPr₂) → SiH₃* + NiPr₂*. Its Si atom is bonded to no atom of the face's own", "molecules": ["SiH₃(NiPr₂), (diisopropylamino)silane (DIPAS)"], "series": [{"series": "on several surfaces: first SiH₃(NiPr₂) dissociates at its bond to NiPr₂; and in this step the fragment gives H to the face", "what_changes": "the surface", "here": "bare TiN(100)"}], "method": {"slab": "The slab was cut from the bulk crystal, with 4 atomic layers. The lowest 2 are held at the bulk's places. The cell has r²SCAN+rVV10's own lattice constants. For this record DFT relaxed all but the 52 held atoms of the slab's 129 (Ti₅₂SiC₆H₁₇N₅₃), in a periodic cell of 10.77 by 10.77 Å at 90° (1.16 nm²) that is 25 Å high.", "dft": "Plane-wave PAW DFT in our DFT code, with a cutoff of 510 eV (around which the plane waves fade out), a 3×3 mesh of k-points centred on Γ, Gaussian smearing of 0.2 eV and a dipole correction. Structures were converged on r²SCAN+rVV10's own forces, to 0.03 eV/Å unless a doubt says otherwise, by our optimiser, in which a learned potential only chooses the next point. Each energy is then a single point with a search for lower electronic states, magnetic ones included. The values in rev-vdW-DF2 and RPBE are such single points on r²SCAN+rVV10's structures, and not those methods' own minima or saddles. RPBE has no dispersion term, so can put a state that dispersion binds, as it does a large adsorbed molecule, far too high.", "search": "Paths were searched with the potential PET-MAD (PET-MAD-S 1.6, learned from r²SCAN without spin), with D3(BJ) added. From 9 choices of reacting atoms it relaxed 258 poses with the bonds half made, tried to climb from 42 of them to saddles, and drove the bonds from 20 other starts, and found 24 paths, repeats included. The choices were of these sorts: towards a Ti atom bonded to five N; towards a TiH bonded to five N. A second learned potential made 157 further searches for saddles. 7 of the lowest paths were then tried in DFT. The record gives one that runs downhill from the gas if there is one, and otherwise the lowest, preferring those without side reactions. Each saddle has a negative curvature in DFT, and was followed down on both sides. A lower path, or another reaction altogether, may exist.", "zero_point_terms": "They are harmonic, from the vibrations of 12 atoms at and around the reacting bonds, with all the others held. Each is for r²SCAN+rVV10's own states, and needn't suit a method whose value is between others.", "warnings": "The optimiser's points go through the program's interface for dynamics, which can warn of a trajectory's energy whenever the search jumps to an unrelated structure. A real change of electronic state at a given structure shows against its single point, and is then listed as a doubt."}, "known_errors": ["This sort of step hasn't been checked against measurements. Where 17 of our saddles' energies from the gas were set against experiments, mostly for small molecules on silicon and metals, r²SCAN+rVV10 was off by 0.38 eV on average (70% of their mean size), and too low in 16. On the same structures the error was 0.30 eV (55%) in rev-vdW-DF2, 0.28 eV (51%) in RPBE.", "In 97 random steps of this kind, searched with one potential, a second search with twice the tries found a path more than 0.1 eV lower, or one with no barrier, in 16, where barriers averaged 0.9 eV. Three slower ones hadn't ended, and neither search can find a mechanism that wasn't among its routes.", "On our structures, mostly of non-metals, VASP's single points repeated 133 of r²SCAN+rVV10's barriers to 0.008 eV on average (1% of their mean size), and 159 reaction energies to 0.012 eV (1%). A finer k-mesh moved such values by under 0.01 eV on average (under 1%), and by 0.17 eV at most.", "Reactions weren't tested so.", "Energies are electronic ones, extrapolated to no smearing, with no zero-point, thermal or entropy terms and no spin–orbit coupling. They hold for this slab and coverage, and the slab's size wasn't varied for this case."], "reacting_bonds": {"site_and_mechanism": "towards a Ti atom bonded to five N", "bonds_to_break": ["Si105–H107"], "pairs_that_the_search_drew_together": ["H107–Ti82"]}, "outcome": "One saddle was found on the path.", "values": [{"quantity": "barrier", "definition": "The energy of the saddle less that of the surface before the step. The path itself starts 0.23 eV above the latter, and no barrier between those two was calculated.", "eV": {"r²SCAN+rVV10": 0.94, "rev-vdW-DF2": 0.9, "RPBE": 1.24}, "agreement": "The slab's 2 methods with dispersion span 0.04 eV, or 4% of r²SCAN+rVV10's value.", "zero_point_term_to_add_eV": {"r²SCAN+rVV10": -0.08}}, {"quantity": "reverse barrier", "definition": "The energy of the saddle less that of the path's end.", "eV": {"r²SCAN+rVV10": 0.51, "rev-vdW-DF2": 0.44, "RPBE": 0.52}, "agreement": "The slab's 2 methods with dispersion span 0.07 eV, or 14% of r²SCAN+rVV10's value.", "zero_point_term_to_add_eV": {"r²SCAN+rVV10": -0.05}}, {"quantity": "reaction energy", "definition": "The energy of the path's end less that of the surface before the step. It's negative where the step releases energy. The product is the minimum in which this path ends, and may not be the lowest.", "eV": {"r²SCAN+rVV10": 0.43, "rev-vdW-DF2": 0.46, "RPBE": 0.72}, "agreement": "The slab's 2 methods with dispersion agree on the sign, and span 0.03 eV, or 7% of r²SCAN+rVV10's value. RPBE, without dispersion, has the same sign as r²SCAN+rVV10.", "zero_point_term_to_add_eV": {"r²SCAN+rVV10": -0.03}}], "rate_constants": {"about": "log₁₀ of rates in s⁻¹ over one saddle at one site, by harmonic transition-state theory. Each takes its method's energies, and r²SCAN+rVV10's quantum vibrations of the atoms that the zero-point terms cover, with those under 50 cm⁻¹ raised to that. The spread is that of the methods with dispersion. It isn't the whole error, since tunnelling, other paths, anharmonic motion and the other atoms' entropy are left out. None is given where a barrier is too low for the theory, or from a molecule that the method binds by under 3kT. They haven't been checked against measurements, and aren't rates of growth or etching.", "tables": [{"of": "From the surface before the step over the saddle.", "rates": [{"celsius": 100, "log10_per_second": {"r²SCAN+rVV10": 0.7, "rev-vdW-DF2": 1.2, "RPBE": -3.3}, "spread_in_decades": 0.5}, {"celsius": 200, "log10_per_second": {"r²SCAN+rVV10": 3.2, "rev-vdW-DF2": 3.6, "RPBE": 0.0}, "spread_in_decades": 0.4}, {"celsius": 300, "log10_per_second": {"r²SCAN+rVV10": 4.8, "rev-vdW-DF2": 5.1, "RPBE": 2.1}, "spread_in_decades": 0.3}, {"celsius": 400, "log10_per_second": {"r²SCAN+rVV10": 5.9, "rev-vdW-DF2": 6.2, "RPBE": 3.6}, "spread_in_decades": 0.3}]}, {"of": "Backwards from the path's end over the saddle.", "rates": [{"celsius": 100, "log10_per_second": {"r²SCAN+rVV10": 6.6, "rev-vdW-DF2": 7.6, "RPBE": 6.5}, "spread_in_decades": 1.0}, {"celsius": 200, "log10_per_second": {"r²SCAN+rVV10": 8.0, "rev-vdW-DF2": 8.8, "RPBE": 7.9}, "spread_in_decades": 0.8}, {"celsius": 300, "log10_per_second": {"r²SCAN+rVV10": 8.9, "rev-vdW-DF2": 9.5, "RPBE": 8.8}, "spread_in_decades": 0.6}, {"celsius": 400, "log10_per_second": {"r²SCAN+rVV10": 9.5, "rev-vdW-DF2": 10.1, "RPBE": 9.5}, "spread_in_decades": 0.6}]}]}, "notes": ["A separate search over sites and conformers found no product of this equation alone that lies more than 0.05 eV below this path's."], "states": {"about": "All of these are r²SCAN+rVV10's, unless a key names another method. An atom's number is its place in the cell, and a bonded neighbour is any atom within about 1.3 times the sum of the covalent radii, which at a saddle can be a mere contact. Energies count from the surface before the step, with any arriving gas far away. An imaginary wavenumber is from DFT's curvature along a direction that the optimiser's model gave, so its size is a lower limit. Stiff vibrations are the harmonic ones above 1300 cm⁻¹, of the atoms around the reacting bonds alone. A d band's centre is taken from 10 eV below the Fermi level to 5 eV above. The dipole is the whole cell's, and is positive where its positive end is on top.", "in_order": [{"state": "the surface before the step", "is": "a minimum", "energy_eV": 0.0, "lengths_Å": {"Si105–H107": 1.51, "H107–Ti82": 3.77}, "stiff_vibrations_per_cm": [1791, 2080, 2088], "bonded_neighbours_Å": {"Ti82": "N69 2.00, N94 2.10, N104 2.11, N103 2.12, N95 2.12", "Si105": "H107 1.51, H106 1.51, H108 1.57, Ti81 2.64, Ti80 3.03", "H107": "Si105 1.51"}, "bader_charges_e": {"Ti82": 1.86, "Si105": 1.58, "H107": -0.71}, "work_function_eV": 3.24, "d_band_centres_from_the_fermi_level_eV": {"Ti82": 0.59}, "dipole_e_Å": -0.45}, {"state": "the path's start", "is": "a minimum", "energy_eV": 0.23, "lengths_Å": {"Si105–H107": 1.75, "H107–Ti82": 1.86}, "other_bonds_since_the_reactants": "N94–Si105 formed"}, {"state": "the saddle", "is": "a saddle", "energy_eV": 0.94, "lengths_Å": {"Si105–H107": 3.51, "H107–Ti82": 2.02}, "imaginary_wavenumber_per_cm": 345, "stiff_vibrations_per_cm": [1581, 1639], "bonded_neighbours_Å": {"Ti82": "N104 2.01, N69 2.11, N95 2.14, N103 2.15, N94 2.31, H107 2.02", "Si105": "H106 1.59, H108 1.60, N94 1.81", "H107": "Ti82 2.02, Ti83 2.09"}, "bader_charges_e": {"Ti82": 1.84, "Si105": 1.53, "H107": -0.51}, "work_function_eV": 3.2, "dipole_e_Å": -0.43, "other_bonds_since_the_reactants": "Ti83–H107, Ti86–H106 and N94–Si105 formed"}, {"state": "the path's end", "is": "a minimum", "energy_eV": 0.43, "lengths_Å": {"Si105–H107": 4.8, "H107–Ti82": 3.52}, "stiff_vibrations_per_cm": [1523, 1644, 1651], "bonded_neighbours_Å": {"Ti82": "N69 2.01, N104 2.01, N103 2.11, N95 2.12, N94 2.24", "Si105": "H106 1.59, H108 1.59, N94 1.81", "H107": "Ti83 1.76"}, "bader_charges_e": {"Ti82": 1.84, "Si105": 1.54, "H107": -0.52}, "work_function_eV": 3.32, "dipole_e_Å": -0.51, "other_bonds_since_the_reactants": "Ti83–H107, Ti86–H106 and N94–Si105 formed"}]}, "structures": {"about": "Positions in Å of the reacting groups and the atoms that hold them, with the vacuum along +z. The slab is periodic in its plane, so two bonded atoms may be printed a cell apart. The minima and saddles are r²SCAN+rVV10's.", "the path's start": "N69 9.94 4.14 10.24; Ti82 9.93 4.26 12.32; Ti83 11.63 6.65 12.23; N94 10.36 2.07 12.34; N95 12.02 4.57 12.36; N103 7.86 3.74 12.35; N104 9.52 6.23 12.37; Si105 10.27 2.05 14.15; H106 11.78 2.35 14.43; H107 10.05 3.78 14.11; H108 10.71 0.36 14.12", "the saddle": "N69 9.95 4.15 10.29; Ti82 9.95 4.33 12.40; Ti83 11.59 6.59 12.35; N94 10.38 2.06 12.40; N95 12.08 4.51 12.26; N103 7.88 3.76 12.37; N104 9.44 6.27 12.26; Si105 10.48 1.93 14.20; H106 12.02 2.32 14.29; H107 10.79 5.42 13.88; H108 10.78 0.36 14.24", "the path's end": "N69 9.94 4.15 10.25; Ti82 9.91 4.25 12.26; Ti83 11.64 6.65 12.46; N94 10.37 2.06 12.39; N95 12.01 4.55 12.36; N103 7.87 3.74 12.35; N104 9.51 6.22 12.35; Si105 10.48 1.95 14.20; H106 12.02 2.33 14.28; H107 11.64 6.61 14.22; H108 10.76 0.39 14.26"}, "run_times": ["search for the lowest product with the learned potential PET-MAD and D3(BJ), 2 runs (129 atoms): 623 to 697 s each on 16 vCPUs (AMD EPYC).", "first guesses at the step's saddles with the learned potential PET-MAD and D3(BJ), 2 runs (129 atoms): 497 to 657 s each on 16 vCPUs (AMD EPYC).", "relaxations with a learned potential, and not DFT, 2 runs (129 atoms): 30 to 60 s each on one shared H100.", "checks of the proposed structures with the learned potential PET-MAD and D3(BJ), 3 runs (129 atoms): 23 to 181 s each on 8 vCPUs (AMD EPYC).", "r²SCAN+rVV10 relaxation in our DFT code, with the learned potential PET-MAD choosing the steps, 8 runs (104 to 129 atoms): 168 to 999 s each on 16 vCPUs (AMD EPYC, Intel Xeon).", "r²SCAN+rVV10 single point in our DFT code, with a search for lower electronic states, 11 runs (104 to 129 atoms): 717 to 2,189 s each on 16 vCPUs (AMD EPYC, AMD EPYC 9755, Intel Xeon, Intel Xeon 6975P-C, Intel Xeon Platinum 8375C).", "r²SCAN+rVV10 relaxation of a molecule in our DFT code, with the learned potential PET-MAD choosing the steps (25 atoms): 37 s on 8 vCPUs (AMD EPYC).", "r²SCAN+rVV10 single point of a molecule in our DFT code, with a search for lower electronic states (25 atoms): 50 s on 8 vCPUs (AMD EPYC).", "search for the step's paths with the learned potential PET-MAD and D3(BJ) (129 atoms): 5,780 s on 16 vCPUs (AMD EPYC).", "searches for saddles and their ends with a learned potential, and not DFT, 3 runs (129 atoms): 14 to 336 s each on one shared H100.", "turning groups about their bonds, with no energies: 3 s on 4 vCPUs (AMD EPYC).", "r²SCAN+rVV10 search for saddles and their ends in our DFT code, with the learned potential PET-MAD choosing the steps (129 atoms): 3,882 s on 16 vCPUs (AMD EPYC).", "rev-vdW-DF2 single point in our DFT code, with a search for lower electronic states (129 atoms): 462 s on 16 vCPUs (Intel Xeon).", "RPBE single point in our DFT code, with a search for lower electronic states (129 atoms): 303 s on 16 vCPUs (AMD EPYC).", "rev-vdW-DF2 single points on 2 structures in our DFT code, with a search for lower electronic states (129 atoms): 618 s on 16 vCPUs (AMD EPYC).", "RPBE single points on 2 structures in our DFT code, with a search for lower electronic states (129 atoms): 667 s on 16 vCPUs (AMD EPYC).", "r²SCAN+rVV10 force constants by finite differences in our DFT code, 3 runs (129 atoms): 2,737 to 4,256 s each on 16 vCPUs (AMD EPYC, Intel Xeon)."]}